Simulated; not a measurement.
{"formula": "Ti2NiPd", "space_group": "Pm", "property": "altermagnetism and spin splitting", "method": {"name": "r²SCAN", "program": "dft", "known_error": "Its classing of a given order agreed with a second analysis for all 137 antiferromagnets in our tests, so it is as sure as the calculated order and structure."}, "caution": "The crystal's structure or ground state is in some doubt; see the notes after the results.", "values": {"is_altermagnet": false, "largest_spin_moment_within_a_sphere_μB": 0.34}, "structure": {"cell": {"a": 2.773, "b": 4.378, "c": 4.798, "beta": 96.01}, "sites": [["Ti", "1a", 0, 0, 0], ["Ti", "1b", 0.1598, 0.5, 0.6018], ["Ni", "1a", 0.6036, 0, 0.4871], ["Pd", "1b", 0.5588, 0.5, 0.1324]], "relaxed_in": "r²SCAN", "starting_structure": "a calculated one from the Open Quantum Materials Database"}, "ground_state": {"method": "r²SCAN", "program": "dft", "energy_above_hull_meV_per_atom": 62, "magnetic_order": "antiferromagnetic", "kind_of_order_is_decided_in_this_method": false}, "notes_on_the_results": {"notes": ["In the calculated order, spins are parallel out to 3.60 Å, and opposed in all of the Ti1–Ti2 pairs at 3.61 Å and in none of the Ti1–Ti1 pairs at 4.38 Å. An element's sites are numbered as they come in the structure. The real crystal's pattern can be another.", "It isn't an altermagnet, since a translation takes one spin's atoms to the other's, which makes the two spins' bands the same at every k-point. None of the orders that were searched is one.", "The remaining notes are on the crystal's structure and ground state.", "The magnetic order is undecided, since the lowest states are too close to rank with confidence. DFT often gives a metal weak moments that the real one lacks, so this one's may not be real."]}}